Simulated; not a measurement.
{"formula": "K4SnO4", "space_group": "P-1", "property": "relaxed structure and formation energy", "method": {"name": "r²SCAN", "program": "dft", "known_error": "On oxides and halides in our tests, it missed measured formation enthalpies by 0.07 eV per atom and volumes by 1% on average."}, "notes": ["A learned potential took the relaxation's first steps, and DFT finished it. No distortion of lower symmetry was looked for, except any that an order of spins or orbitals brings, so the crystal may be unstable against one.", "The values with spin–orbit coupling rest on a further run, with no atom moved. All the others leave it out.", "The hull is built from a list of measured and predicted phases of these elements, in the same method. Most of those were relaxed by a learned potential and then loosely by DFT, which in a few left the potential's cell as it was.", "A label such as K1 counts that element's sites, in the structure's order.", "The formation energy is relative to bcc K, grey Sn and O₂ molecules.", "Our list of phases has no other structure of this formula, so none was compared.", "The gap in r²SCAN is typically 20 to 30% too narrow, by our tests."], "structure": {"cell": {"a": 6.501, "b": 6.517, "c": 9.735, "alpha": 71.79, "beta": 79.77, "gamma": 67.14}, "sites": [["K", "2i", 0.2224, 0.4604, 0.1157], ["K", "2i", 0.2418, 0.2622, 0.5259], ["K", "2i", 0.257, 0.9134, 0.3315], ["K", "2i", 0.2747, 0.0111, 0.941], ["Sn", "2i", 0.2785, 0.6548, 0.7467], ["O", "2i", 0.0328, 0.7962, 0.8788], ["O", "2i", 0.1321, 0.6603, 0.5849], ["O", "2i", 0.4642, 0.3417, 0.8542], ["O", "2i", 0.4679, 0.8466, 0.692]], "relaxed_in": "r²SCAN", "before_relaxation": {"source": "a measured one from the Crystallography Open Database", "space_group": "P-1", "cell": {"a": 6.48, "b": 6.51, "c": 9.7, "alpha": 71.82, "beta": 80.11, "gamma": 66.87}, "sites": [["K", "2i", 0.2209, 0.4611, 0.1184], ["K", "2i", 0.2426, 0.2627, 0.527], ["K", "2i", 0.2582, 0.9128, 0.3338], ["K", "2i", 0.2737, 0.012, 0.941], ["Sn", "2i", 0.2766, 0.6544, 0.7469], ["O", "2i", 0.0346, 0.7955, 0.8784], ["O", "2i", 0.128, 0.6588, 0.5872], ["O", "2i", 0.4619, 0.3423, 0.8523], ["O", "2i", 0.4648, 0.8441, 0.6903]]}}, "values": {"formation_energy_eV_per_atom": -1.675, "energy_above_hull_meV_per_atom": 0, "cohesive_energy_eV_per_atom": 3.68, "band_gap_eV": 2.98, "gap_is_direct": false, "least_direct_gap_eV": 3.05, "density_g_per_cm3": 3.13, "volume_Å3_per_atom": 20.02, "magnetic_order": "none", "formation_energy_with_spin_orbit_eV_per_atom": -1.674, "band_gap_with_spin_orbit_eV": 2.98, "least_direct_gap_with_spin_orbit_eV": 3.05, "dimensions_of_bonding": 3, "is_polar": false, "nearest_neighbours_Å": {"Sn–O": 1.96, "K–O": 2.61}, "neighbours": {"K1": "6 O (5 at 2.72 to 2.90 and 1 at 3.47 Å), 2 Sn at 3.42 and 3.45 Å and 1 K at 3.47 Å [1 more O at 4.12 Å]", "K2": "4 O at 2.63 to 2.67 Å [KO₄, with angles of 88 to 126°]", "K3": "5 O (4 at 2.69 to 2.77 and 1 at 3.16 Å)", "K4": "5 O at 2.61 to 2.85 Å [distorted KO₅ square pyramid]", "Sn": "4 O (1 at 1.96 and 3 at 1.98 Å) [SnO₄ tetrahedron, angles 106 to 115°]", "O1, O3 and O4": "1 Sn at 1.98 Å and 5 K at 2.61 to 2.90 Å", "O2": "1 Sn at 1.96 Å and 5 K (3 at 2.63 to 2.69 and 2 at 3.16 to 3.47 Å)"}, "shortest_distances_of_other_pairs_Å": {"K–K": 3.27, "K–Sn": 3.41}, "lowest_mixture_of_other_formulas": [{"formula": "K2SnO3", "space_group": "Pnma", "share_of_atoms": 0.667, "formation_energy_eV_per_atom": -1.781, "structure_is_from": "the Materials Project"}, {"formula": "K2O", "space_group": "Fm-3m", "share_of_atoms": 0.333, "formation_energy_eV_per_atom": -1.167, "structure_is_from": "the Materials Project"}], "energy_above_that_mixture_meV_per_atom": -99}, "measured": ["Measured at an unlisted temperature: a = 6.480 Å, b = 6.510 Å, c = 9.700 Å, α = 71.82°, β = 80.11° and γ = 66.87° (Marchand et al., Acta Crystallographica B 31, 511, 1975; COD 2106386). The relaxed volume is 0.9% larger. In the measured cell, the relaxed fractional coordinates put every atom within 0.04 Å of its measured place.", "Measured: density 3.12 g/cm³.", "Measured: volume 19.83 Å³/atom (diffraction)."], "notes_on_the_results": {"notes": ["The relaxed crystal is itself among the listed phases, one from the Materials Project, and the Materials Project or the COD lists a sample in its space group.", "No moments survive from a start with parallel spins.", "The band gap is indirect, from the zone-boundary point k = (0.5, 0.5, 0) to Γ. The least direct gap lies at Γ. Here k is in the reciprocal axes of the conventional cell."]}, "run_times": {"relaxation_and_ground_state": ["r²SCAN single point, 2 runs (18 atoms): 13 s (120 k-points) and 15 s (32 k-points, spin-polarised) on 16 vCPUs (AMD EPYC).", "r²SCAN single point (18 atoms, 18 k-points): 7 s on 4 vCPUs (AMD EPYC 9R45).", "r²SCAN relaxation (18 atoms, 32 k-points, 6 steps): 22 s on 16 vCPUs (AMD EPYC).", "r²SCAN single point with band energies, 3 runs (18 atoms, 32 k-points): from 6 s (bands at 15 k-points) to 35 s (bands at 130 k-points) on 16 vCPUs, summing to 51 s.", "r²SCAN+SOC single point with band energies (18 atoms, 18 k-points, bands at 13 k-points): 36 s on 16 vCPUs (AMD EPYC).", "Together these used 37 vCPU-minutes."]}}